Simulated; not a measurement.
{"material": "amorphous SiO₂/largely crystalline HfO₂ with an oxide layer of 50% Eu and 50% Nb", "family": "dipole layers between amorphous silica and largely crystalline hafnia", "design": {"dopant": "Eu", "codopant": "Nb", "share": 50}, "added_cations_1e14_per_cm2": {"Eu": 3.63, "Nb": 3.63}, "method": "Learned potentials made this structure. NEP89 quenched the two films, and PET-MAD relaxed them, and then, with every mass set to 25 u, melted the middle of the stack at 5000 K, held it at 3200 K for 4.5 ps, cooled it to 1400 K in 9 ps and then to 100 K, and relaxed it. r²SCAN in VASP at 420 eV (PAW, Γ point, dipole correction) then relaxed it for up to 12 steps, towards 0.12 eV/Å. Atoms tagged 0 stayed where the potentials put them, and those tagged 2 moved as one body. A threshold shift is the vacuum step of a blank, which is the same stack with a layer of HfO₂, less this stack's. The learned potential is poor for open 4f shells, so it melted Y in place of Eu, and only the DFT relaxation tells the two apart. There Eu is trivalent, with its 4f electrons held in the core, so their levels are left out of the gap. Our DFT code has no PAW file of Eu, Gd or Yb with 4f in the core, so VASP calculated these cells. The undoped ones are our DFT code's.", "check_against_measurements": "This method missed its check: for six elements, differences between mean shifts were 0.32 V off, where 0.25 was allowed and predicting no change gives 0.44. That supports a large change's direction, and not its size. The other quantities are unchecked. No measured shift was compared for Eu. No measured shift was compared for Nb.", "limits": "There is no silicon channel, gate metal or fixed charge, and the layer was put at the interface by hand. The potentials have no explicit long-range electrostatics. PET-MAD's energies favour large dipoles more than r²SCAN's do, so it probably exaggerates differences between layers. The slab's free faces can set its gap. The melt's height is fixed by an assumed volume for each oxide, which the added thickness mostly repeats.", "note": "This is one small glass. Its step scatters from glass to glass by 0.6 to 1.2 V, depending on the layer, so only the mean of many is a prediction. A state's shares are of its weight inside VASP's PAW spheres, and another division would give other shares.", "zero_of_the_shifts": "The blank only adds HfO₂ to HfO₂, which should shift nothing, yet its vacuum step lies 0.26 ± 0.05 V from that of the stack with no layer, for an unknown cause. So the zero of these shifts is unsure by about that much, and those from the blank were mostly more negative than the measured ones. This layer's mean shift is negative from the blank and positive from the stack with no layer, so the calculation doesn't show which way it moves a threshold.", "threshold_shift_of_all_cells_V": {"mean": -0.213, "standard_error": 0.067, "cells": 127, "mean_from_the_stack_with_no_layer": 0.052}, "r2SCAN": {"vacuum_step_hafnia_less_silica_eV": 0.129, "slab_gap_eV": 3.179, "highest_filled_state_shares": {"Si": 0.0, "O": 0.91, "Hf": 0.03, "Eu": 0.03, "Nb": 0.03}, "lowest_empty_state_shares": {"Si": 0.01, "O": 0.17, "Hf": 0.02, "Eu": 0.03, "Nb": 0.77}, "threshold_shift_V": -1.97, "largest_force_left_eV_per_angstrom": 0.163, "dopants": {"Eu": {"effective_coordination_number": 5.33, "oxygen_bond_angstrom": 2.303, "share_of_its_oxygens_on_Si": 0.44, "share_of_its_oxygens_on_Hf": 0.39}, "Nb": {"effective_coordination_number": 4.66, "oxygen_bond_angstrom": 1.944, "share_of_its_oxygens_on_Si": 0.32, "share_of_its_oxygens_on_Hf": 0.53}}, "Si_O_Si_bridges": 40, "oxygens_on_one_Si": 15, "O_O_bonds": 0}, "structure_from_the_learned_potentials": {"cell_angstrom": [10.5, 10.5, 30.0], "elements": "Si O O O O Si Si O O O Si O Si O O Si Si O Si Si O O O O O O O Si O O Si O O O O O O O Si O Si Si O O Si O Si O O O O Si O O O O Si O O O Si O O Si O O Si O O Si Si Si O O O O Hf O O Hf Hf O O O O O Hf O O O O O Hf O O O Hf O O O O O O Hf O O Hf Hf Hf O O O O O Hf O O Hf Hf Hf O O Hf O O Hf O O O O Hf Hf O O Hf O Hf O Hf Hf O Hf Hf O O Eu O O O O O Eu O O O O Nb Nb O Nb Nb O O O O Eu Eu O", "tags": "111110100100100011010101010011010011110010011010100100100001111001011011112111211211121112121122212211112122121221111112222221212122112222122222111111111111111111111111", "positions_angstrom": [[1.028, 7.507, 15.942], [1.622, 2.646, 14.823], [3.306, 8.279, 11.779], [3.276, 1.2, 16.946], [8.698, 3.618, 10.808], [1.683, 9.349, 6.144], [9.137, 6.88, 9.842], [3.358, 4.165, 8.74], [4.925, 0.256, 5.902], [8.146, 8.036, 10.471], [9.61, 0.079, 6.328], [5.833, 0.377, 8.368], [3.029, 1.987, 11.715], [0.012, 7.313, 9.02], [5.95, 8.423, 5.572], [5.747, 9.278, 8.638], [8.656, 2.123, 10.194], [2.759, 3.53, 12.087], [7.364, 8.308, 6.416], [5.227, 2.025, 13.882], [2.105, 6.207, 7.987], [9.562, 6.065, 11.181], [8.967, 1.576, 6.15], [5.18, 3.587, 14.321], [4.511, 8.769, 7.693], [5.553, 8.829, 10.204], [7.072, 8.589, 8.0], [4.584, 9.181, 6.099], [7.185, 9.642, 12.362], [1.637, 1.169, 12.086], [1.116, 0.447, 8.449], [4.265, 1.556, 12.641], [8.209, 4.13, 6.84], [3.106, 8.949, 5.421], [8.154, 4.856, 13.168], [0.173, 4.102, 12.462], [7.523, 1.232, 10.935], [6.75, 1.618, 13.434], [8.014, 2.541, 7.072], [8.266, 6.064, 8.741], [6.21, 7.647, 16.306], [0.682, 6.831, 7.616], [0.907, 7.991, 6.537], [0.075, 9.465, 11.861], [6.877, 8.436, 11.362], [1.533, 2.036, 8.434], [7.683, 0.732, 12.472], [8.243, 2.182, 8.644], [2.143, 5.804, 13.161], [2.145, 10.183, 7.456], [6.48, 2.259, 6.665], [0.571, 0.285, 11.155], [10.131, 0.107, 7.886], [10.202, 5.732, 6.96], [10.365, 6.239, 15.889], [7.892, 6.78, 6.247], [8.597, 5.654, 7.191], [3.987, 2.076, 7.474], [8.492, 9.428, 6.009], [1.65, 5.306, 10.55], [1.668, 4.693, 12.108], [3.939, 6.445, 9.933], [10.069, 1.365, 10.43], [5.31, 1.259, 7.106], [0.48, 10.253, 5.45], [3.448, 1.934, 10.139], [3.064, 2.584, 8.672], [1.443, 10.291, 9.869], [5.849, 7.25, 11.853], [2.675, 5.5, 9.307], [4.443, 7.551, 11.001], [9.165, 4.651, 11.982], [5.616, 6.253, 15.656], [5.175, 2.73, 18.776], [1.923, 9.211, 22.765], [1.744, 0.075, 18.969], [7.198, 9.454, 19.004], [5.266, 10.445, 18.959], [8.921, 9.211, 22.764], [3.422, 9.353, 19.163], [1.879, 6.633, 20.464], [3.673, 8.885, 24.578], [7.798, 5.347, 17.167], [10.259, 0.689, 15.568], [0.118, 0.072, 20.921], [1.918, 1.238, 22.564], [0.249, 3.975, 19.093], [9.634, 5.737, 18.776], [3.673, 5.339, 20.932], [5.422, 3.959, 22.764], [7.039, 2.585, 20.446], [8.923, 3.963, 22.767], [5.542, 6.594, 20.439], [6.118, 7.956, 17.924], [3.671, 1.192, 24.518], [0.171, 6.444, 24.528], [3.673, 10.324, 23.047], [0.976, 8.343, 14.579], [7.172, 6.443, 24.523], [1.923, 3.963, 22.762], [0.281, 2.932, 17.257], [7.192, 0.084, 20.811], [3.95, 7.808, 20.356], [5.33, 1.462, 20.416], [0.174, 3.633, 24.577], [0.059, 7.874, 20.704], [5.422, 7.739, 24.154], [0.171, 10.326, 23.048], [6.901, 3.853, 18.644], [7.17, 3.633, 24.579], [0.172, 5.312, 20.957], [0.171, 8.887, 24.577], [8.92, 1.239, 22.567], [3.644, 2.631, 20.777], [3.666, 4.072, 19.275], [5.599, 8.942, 15.509], [3.577, 0.085, 20.9], [8.85, 1.545, 20.465], [8.902, 6.693, 20.465], [8.921, 7.739, 24.154], [8.923, 6.49, 22.57], [3.673, 6.443, 24.526], [5.421, 2.487, 24.153], [5.419, 1.238, 22.567], [0.171, 1.193, 24.52], [1.882, 1.429, 20.48], [7.17, 8.884, 24.578], [1.853, 8.068, 19.072], [5.42, 6.486, 22.57], [9.205, 1.037, 12.958], [8.922, 2.488, 24.153], [1.921, 7.74, 24.158], [0.164, 2.604, 20.593], [7.083, 7.897, 20.467], [0.172, 5.078, 23.055], [5.423, 9.209, 22.762], [3.673, 5.077, 23.052], [7.172, 1.192, 24.524], [0.169, 9.226, 19.186], [7.172, 5.075, 23.052], [1.92, 6.49, 22.573], [1.922, 2.488, 24.15], [7.173, 10.326, 23.05], [3.672, 3.634, 24.578], [5.367, 5.276, 18.906], [1.328, 7.912, 12.622], [7.019, 2.97, 16.849], [7.838, 7.676, 16.01], [4.939, 1.025, 15.106], [9.008, 0.226, 18.86], [3.286, 4.055, 16.866], [8.755, 1.664, 17.002], [9.087, 2.977, 15.03], [6.978, 0.082, 17.175], [8.827, 8.112, 18.73], [2.081, 2.761, 18.862], [9.081, 6.775, 17.144], [2.157, 2.577, 16.722], [0.212, 8.293, 17.152], [10.362, 1.924, 14.307], [5.096, 10.426, 16.629], [7.295, 5.339, 20.817], [8.836, 3.021, 18.882], [1.93, 5.257, 19.015], [3.769, 9.255, 17.227], [3.635, 5.401, 15.142], [7.192, 4.426, 15.141], [2.449, 6.802, 16.115]]}, "structure_after_r2SCAN": {"cell_angstrom": [10.5, 10.5, 30.0], "elements": "Si O O O O Si Si O O O Si O Si O O Si Si O Si Si O O O O O O O Si O O Si O O O O O O O Si O Si Si O O Si O Si O O O O Si O O O O Si O O O Si O O Si O O Si O O Si Si Si O O O O Hf O O Hf Hf O O O O O Hf O O O O O Hf O O O Hf O O O O O O Hf O O Hf Hf Hf O O O O O Hf O O Hf Hf Hf O O Hf O O Hf O O O O Hf Hf O O Hf O Hf O Hf Hf O Hf Hf O O Eu O O O O O Eu O O O O Nb Nb O Nb Nb O O O O Eu Eu O", "tags": "111110100100100011010101010011010011110010011010100100100001111001011011112111211211121112121122212211112122121221111112222221212122112222122222111111111111111111111111", "positions_angstrom": [[0.794, 7.017, 15.928], [1.617, 2.732, 14.778], [3.326, 8.256, 11.8], [3.074, 0.598, 16.71], [8.624, 3.562, 10.781], [1.683, 9.349, 6.144], [9.15, 6.846, 9.854], [3.358, 4.165, 8.74], [4.925, 0.256, 5.902], [8.159, 7.998, 10.467], [9.61, 0.079, 6.328], [5.833, 0.377, 8.368], [2.99, 1.869, 11.682], [0.012, 7.313, 9.02], [5.95, 8.423, 5.572], [5.747, 9.278, 8.638], [8.608, 2.066, 10.192], [2.73, 3.415, 12.069], [7.364, 8.308, 6.416], [5.114, 1.621, 13.873], [2.105, 6.207, 7.987], [9.544, 5.986, 11.175], [8.967, 1.576, 6.15], [4.971, 3.148, 14.356], [4.511, 8.769, 7.693], [5.568, 8.796, 10.195], [7.072, 8.589, 8.0], [4.584, 9.181, 6.099], [7.181, 9.554, 12.358], [1.561, 1.109, 12.06], [1.116, 0.447, 8.449], [4.184, 1.287, 12.564], [8.209, 4.13, 6.84], [3.106, 8.949, 5.421], [8.1, 4.716, 13.146], [0.125, 3.958, 12.381], [7.468, 1.153, 10.9], [6.69, 1.458, 13.423], [8.014, 2.541, 7.072], [8.266, 6.064, 8.741], [5.962, 7.081, 16.141], [0.682, 6.831, 7.616], [0.907, 7.991, 6.537], [0.014, 9.383, 11.816], [6.88, 8.363, 11.35], [1.533, 2.036, 8.434], [7.657, 0.641, 12.436], [8.243, 2.182, 8.644], [2.06, 5.667, 13.101], [2.145, 10.183, 7.456], [6.48, 2.259, 6.665], [0.496, 0.219, 11.136], [10.131, 0.107, 7.886], [10.202, 5.732, 6.96], [10.141, 5.755, 15.787], [7.892, 6.78, 6.247], [8.597, 5.654, 7.191], [3.987, 2.076, 7.474], [8.492, 9.428, 6.009], [1.621, 5.215, 10.503], [1.615, 4.567, 12.04], [3.918, 6.432, 9.941], [10.03, 1.317, 10.389], [5.31, 1.259, 7.106], [0.48, 10.253, 5.45], [3.434, 1.881, 10.112], [3.064, 2.584, 8.672], [1.411, 10.26, 9.859], [5.862, 7.169, 11.814], [2.675, 5.5, 9.307], [4.446, 7.514, 11.022], [9.111, 4.564, 11.964], [5.304, 5.71, 15.551], [4.967, 2.067, 18.693], [1.676, 8.5, 22.635], [1.516, -0.576, 18.844], [6.96, 8.834, 18.882], [5.021, 9.798, 18.838], [8.675, 8.5, 22.634], [3.179, 8.683, 19.035], [1.639, 5.971, 20.358], [3.427, 8.174, 24.448], [7.484, 4.811, 17.219], [10.508, 0.523, 15.386], [-0.107, -0.614, 20.813], [1.672, 0.527, 22.434], [0.009, 3.354, 19.063], [9.44, 5.121, 18.676], [3.433, 4.662, 20.833], [5.175, 3.248, 22.634], [6.809, 1.893, 20.356], [8.676, 3.252, 22.637], [5.291, 5.915, 20.357], [5.906, 7.409, 17.747], [3.425, 0.481, 24.388], [-0.076, 5.733, 24.398], [3.427, 9.613, 22.917], [0.792, 7.974, 14.643], [6.926, 5.732, 24.393], [1.677, 3.252, 22.632], [0.054, 2.473, 17.177], [6.952, -0.6, 20.688], [3.718, 7.115, 20.186], [5.096, 0.79, 20.312], [-0.072, 2.922, 24.447], [-0.197, 7.179, 20.605], [5.175, 7.028, 24.024], [-0.075, 9.615, 22.918], [6.674, 3.22, 18.592], [6.924, 2.922, 24.449], [-0.079, 4.622, 20.847], [-0.075, 8.176, 24.447], [8.673, 0.528, 22.437], [3.411, 1.934, 20.671], [3.448, 3.4, 19.187], [5.395, 8.394, 15.341], [3.336, -0.617, 20.773], [8.617, 0.888, 20.365], [8.64, 6.035, 20.36], [8.675, 7.028, 24.024], [8.677, 5.779, 22.44], [3.427, 5.732, 24.396], [5.175, 1.776, 24.023], [5.173, 0.527, 22.437], [-0.075, 0.482, 24.39], [1.656, 0.748, 20.376], [6.924, 8.173, 24.448], [1.599, 7.428, 18.999], [5.173, 5.775, 22.44], [9.18, 0.957, 12.868], [8.676, 1.777, 24.023], [1.675, 7.029, 24.027], [-0.062, 1.907, 20.495], [6.817, 7.21, 20.326], [-0.074, 4.367, 22.924], [5.176, 8.498, 22.631], [3.426, 4.366, 22.922], [6.926, 0.481, 24.394], [-0.066, 8.583, 19.138], [6.926, 4.364, 22.922], [1.674, 5.779, 22.443], [1.676, 1.777, 24.019], [6.927, 9.615, 22.92], [3.425, 2.923, 24.447], [5.121, 4.613, 18.83], [1.305, 7.822, 12.654], [6.853, 2.424, 16.756], [7.581, 6.984, 15.79], [4.875, 0.485, 14.957], [8.792, -0.397, 18.755], [3.134, 3.448, 16.963], [8.597, 1.097, 16.853], [8.992, 2.725, 14.974], [6.783, -0.511, 17.086], [8.575, 7.505, 18.669], [1.843, 2.088, 18.778], [8.829, 6.22, 17.078], [1.935, 2.021, 16.682], [-0.068, 7.782, 17.113], [10.391, 1.878, 14.199], [4.87, 9.852, 16.532], [7.066, 4.648, 20.674], [8.612, 2.386, 18.816], [1.697, 4.585, 18.951], [3.525, 8.643, 17.093], [3.277, 4.772, 15.113], [6.992, 4.044, 15.08], [2.179, 6.276, 16.153]]}, "run_times": ["melt and quench of 2 cells with the learned potential PET-MAD, 64 runs (168 atoms): 2,501 to 6,194 s each on 4 vCPUs (AMD EPYC, Intel Xeon).", "r²SCAN relaxation in VASP, 128 runs (168 atoms): 1,434 to 18,487 s each on 16 vCPUs (AMD EPYC, Intel Xeon).", "HSE06 single point in VASP, 4 runs (168 atoms): 1,682 to 2,807 s each on 16 vCPUs (AMD EPYC, Intel Xeon)."]}